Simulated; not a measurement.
{"formula": "Sr4AuGa", "space_group": "P4/mmm", "property": "Mössbauer parameters", "of": {"nucleus": "197Au"}, "method": {"name": "r²SCAN+rVV10", "program": "dft", "known_error": "Those of linear gold(I) were 11 to 38% too small, and those of square-planar gold(III) up to 1.9 mm/s off, most of all where the measured one is near zero. These runs use the DFT code's usual PAW data, as the ground state did."}, "notes": ["The hyperfine field rests on the calculated magnetic order, leaves out its orbital and dipolar parts, which can be as large, and isn't given as a value. It has hardly been tested at this nucleus, and may be several times off.", "Spin–orbit coupling is left out, which can move the gradients at and beside Au. In our tests it moved some heavy elements' by next to nothing, and Bi's in Bi₂Se₃ by over half.", "The gradients are those of the magnetic state, whose order, uneven filling of the orbitals or slight distortion can give a site a gradient or an asymmetry that the structure's symmetry forbids.", "The line was fitted to shifts from −1.47 to +2.45 mm/s, so one outside that range may be further off."], "caution": "The crystal's structure or ground state is in some doubt; see the notes after the results.", "structure": {"cell": {"a": 3.877, "c": 14.4}, "sites": [["Sr", "2g", 0, 0, 0.3695], ["Sr", "2h", 0.5, 0.5, 0.1255], ["Au", "1a", 0, 0, 0], ["Ga", "1d", 0.5, 0.5, 0.5]], "relaxed_in": "r²SCAN+rVV10", "starting_structure": "a calculated one from the Alexandria database"}, "values": {"sites": {"Au": {"isomer_shift_mm_per_s": null, "quadrupole_splitting_mm_per_s": -0.15, "Vzz_1e21_V_per_m2": -1.44, "asymmetry": 0, "Vzz_axis": "along c", "contact_hyperfine_field_T": null}}}, "ground_state": {"method": "r²SCAN+rVV10", "program": "dft", "energy_above_hull_meV_per_atom": 43, "magnetic_order": "antiferromagnetic"}, "notes_on_the_results": {"notes": ["The parameters are for atoms at rest. Velocities are for the γ ray of 77.3 keV. The splitting has the sign of eQVzz, for the ground level's tabulated quadrupole moment Q of +547 mb (Stone, IAEA, INDC(NDS)-0833, 2021).", "At Au the isomer shift comes out as +6.93 mm/s.", "At Au, a coarser mesh of k-points changes the quadrupole splitting by 0.02 mm/s.", "At Au the calculation gives a contact hyperfine field of zero.", "The isomer shift is against a source in Pt, from the density at the nucleus by a straight line that is fitted to the measured shifts of 12 sites. It misses those by nearly a fifth of their range, so the shift isn't given as a value.", "The remaining notes are on the crystal's structure and ground state.", "Only some starts reach its moments, and DFT often gives such a metal moments that the real one lacks, so this one's may not be real."]}, "run_times": {"this_property": ["r²SCAN+rVV10 single point with electric field gradients (12 atoms, 512 k-points, spin-polarised): 6.1 min on 4 vCPUs (Intel Xeon).", "r²SCAN+rVV10 single point with electric field gradients on a coarser k-mesh as a check (12 atoms, 200 k-points, spin-polarised): 3.0 min on 4 vCPUs (Intel Xeon).", "Together these used 36 vCPU-minutes."]}}